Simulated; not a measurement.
{"formula": "Li8Ta2O9", "space_group": "P-1", "property": "band gap under pressure", "method": {"name": "r²SCAN, from cells of slightly less and more volume with the shape and atoms relaxed, at 0 K", "program": "dft", "known_error": "In our tests of r²SCAN on nine mostly stiff crystals without moments, the gap's dE/d ln V was on average 1.0 eV from the measured one and its dE/dP 7 meV per GPa, though a soft crystal's error per GPa can be many times that."}, "notes": ["The slopes leave out spin–orbit coupling, which can change them.", "The remaining notes are on the crystal's structure and ground state.", "In a wide-gap oxide of Ti, V, Nb, Ta, Mo or W, the gap in r²SCAN is typically 0 to 15% below the measured edge of absorption, by our tests."], "values": {"gap_slope_with_pressure_meV_per_GPa": 11.6, "gap_slope_with_log_volume_eV": -1.26, "least_direct_gap_slope_with_log_volume_eV": -1.04, "hydrostatic_bulk_modulus_GPa": 108}, "structure": {"cell": {"a": 5.846, "b": 8.753, "c": 15.172, "alpha": 87.21, "beta": 79.21, "gamma": 70.63}, "sites": [["Li", "2i", 0.0259, 0.1259, 0.0415], ["Li", "2i", 0.0695, 0.6217, 0.4637], ["Li", "2i", 0.0909, 0.878, 0.7354], ["Li", "2i", 0.0976, 0.4095, 0.1404], ["Li", "2i", 0.1726, 0.6242, 0.237], ["Li", "2i", 0.1753, 0.8704, 0.5369], ["Li", "2i", 0.2061, 0.3729, 0.9603], ["Li", "2i", 0.242, 0.9095, 0.3479], ["Li", "2i", 0.287, 0.6269, 0.0493], ["Li", "2i", 0.2897, 0.3757, 0.764], ["Li", "2i", 0.3292, 0.1295, 0.4459], ["Li", "2i", 0.3716, 0.8388, 0.1587], ["Li", "2i", 0.4188, 0.379, 0.5219], ["Li", "2i", 0.4405, 0.877, 0.9794], ["Li", "2i", 0.4481, 0.1237, 0.2623], ["Li", "2i", 0.4727, 0.6602, 0.6468], ["Ta", "2i", 0.0077, 0.375, 0.3487], ["Ta", "2i", 0.1403, 0.1231, 0.8558], ["Ta", "2i", 0.2427, 0.129, 0.6391], ["Ta", "2i", 0.391, 0.6254, 0.8543], ["O", "2i", 0.0223, 0.355, 0.857], ["O", "2i", 0.0361, 0.1384, 0.5549], ["O", "2i", 0.0408, 0.874, 0.2524], ["O", "2i", 0.1021, 0.3766, 0.6591], ["O", "2i", 0.1005, 0.6351, 0.9401], ["O", "2i", 0.1304, 0.1434, 0.3433], ["O", "2i", 0.1459, 0.8889, 0.0632], ["O", "2i", 0.194, 0.6238, 0.7496], ["O", "2i", 0.205, 0.3852, 0.4359], ["O", "2i", 0.2641, 0.8733, 0.8414], ["O", "2i", 0.277, 0.6128, 0.5605], ["O", "2i", 0.3088, 0.3724, 0.247], ["O", "2i", 0.3413, 0.1117, 0.9426], ["O", "2i", 0.3591, 0.8968, 0.6425], ["O", "2i", 0.4217, 0.1255, 0.7501], ["O", "2i", 0.4231, 0.3627, 0.0569], ["O", "2i", 0.4753, 0.8556, 0.441], ["O", "2i", 0.4886, 0.6056, 0.1559]], "relaxed_in": "r²SCAN", "starting_structure": "a guess, made by putting other elements into another crystal's structure, and relaxing or resizing it with learned potentials"}, "ground_state": {"method": "r²SCAN", "program": "dft", "energy_above_hull_meV_per_atom": 0, "band_gap_eV": 4.51, "band_gap_with_spin_orbit_eV": 4.48, "magnetic_order": "none"}, "notes_on_the_results": {"notes": ["With 2% less and more volume (steps of 0.02 in ln V), and the shape and atoms relaxed, the pressure changes by +2.25 and −2.06 GPa, which is a bulk modulus of 108 GPa. Each 1% of volume changes a by 0.36%, b by 0.29% and c by 0.36%, and the angles too.", "The r²SCAN gap changes by +23 meV when squeezed and by −27 meV when stretched, so dE/d ln V is −1.26 eV and dE/dP is 11.6 meV per GPa.", "The least direct gap changes by +20 meV when squeezed and by −22 meV when stretched, so its dE/d ln V is −1.04 eV and its dE/dP is 9.6 meV per GPa."]}, "run_times": {"this_property": ["r²SCAN relaxation in a fixed cell, 9 runs (76 atoms, 72 k-points): from 89 s (4 steps) to 2.5 min (6 steps) on 16 vCPUs (AMD EPYC), summing to 18 min.", "r²SCAN single point with band energies, 3 runs (76 atoms, 16 k-points): from 29 s (bands at 46 k-points) to 39 s (bands at 47 k-points) on 16 vCPUs (AMD EPYC), summing to 1.7 min.", "Together these used 5.2 vCPU-hours."]}}